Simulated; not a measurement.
{"formula": "SrHgSn", "space_group": "P6_3mc", "property": "phonon-limited electrical resistivity", "method": {"name": "Harmonic phonons and their coupling to the electrons by linear response in PBEsol, with spin–orbit coupling, and then the Boltzmann equation, whose result our own script scales to the converged plasma energy", "program": "dft", "known_error": "In our tests on 16 heavy metals it gave 0.6 to 1.3 times the measured resistivities, and typically 0.85 times."}, "notes": ["The mesh of phonons stands for a supercell 15 Å wide. The electrons' smearing of 0.4 eV, with which the phonons were calculated, can hide a weak charge-density wave. For the sums over the Fermi surface, the phonons and their coupling were interpolated onto a much denser mesh.", "The resistivity that is given without an axis is the inverse of the conductivity's mean over directions, the mean free path is a mean too, and the plasma energy a root mean square.", "The wire is a square one along the best of three directions at right angles, whose walls scatter every electron diffusely. Wires in other directions may differ: in our two tests on cubic metals, they gave up to 7% more in NiAl, and about twice as much in ReO₃.", "In our tests on 19 superconductors, which were without spin–orbit coupling, λ in PBEsol missed the value inferred from experiment by a factor of 1.4 on average.", "It's in PBEsol since we don't run r²SCAN's linear response with spin–orbit coupling."], "caution": "Some of these results are doubtful; see the notes after them.", "values": {"resistivity_300K_microohm_cm": 74, "resistivity_by_axis_300K_microohm_cm": {"a": 61, "c": 130}, "resistivity_rise_300K_percent_per_K": 0.34, "resistivity_77K_microohm_cm": 16, "resistivity_of_8nm_wire_along_best_of_three_axes_300K_microohm_cm": 140, "current_weighted_mean_free_path_300K_nm": 16, "drude_lifetime_300K_fs": 25, "electronic_thermal_conductivity_by_wiedemann_franz_300K_W_per_m_K": 10, "plasma_energy_eV": 1.6, "plasma_energy_by_axis_eV": {"a": 1.8, "c": 1.1}, "root_mean_square_fermi_speed_1e6_m_per_s": 0.46, "states_of_both_spins_at_fermi_level_per_eV_per_atom": 0.13, "electron_phonon_coupling_lambda": 0.17, "transport_electron_phonon_coupling": 0.18, "phonon_energy_below_which_half_of_the_transport_coupling_lies_meV": 7.8, "phonon_energy_below_which_half_of_the_resistivity_at_77K_lies_meV": 7.3}, "structure": {"cell": {"a": 4.932, "c": 8.345}, "sites": [["Sr", "2a", 0, 0, 0], ["Hg", "2b", "1/3", "2/3", 0.2046], ["Sn", "2b", "1/3", "2/3", 0.7825]], "relaxed_in": "r²SCAN", "starting_structure": "a calculated one from the Materials Project"}, "ground_state": {"method": "r²SCAN", "program": "dft", "energy_above_hull_meV_per_atom": 0, "magnetic_order": "none"}, "notes_on_the_results": {"notes": ["The values aren't for the structure given, but for the one to which it relaxes again in PBEsol without spin–orbit coupling, where its volume is 4.7% smaller and its cell's proportions change by 4%.", "In μΩ cm, the resistivity is 1207 times the transport coupling, λ_tr, over the square of the plasma energy in eV, times 0.99 for how fully 300 K excites the phonons, and times 0.92 for the rest: the current favours the states that scatter least, and the bands change within kT of the Fermi level. The rise with temperature and the value at 77 K are by Ziman's formula, which at 77 K lay 10 to 80% above the full Boltzmann equation in our tests.", "The mean free path isn't scaled to the converged plasma energy, and its convergence with the mesh for the Fermi surface wasn't checked. With an eighth of the points on the mesh for the Fermi surface, the resistivity comes out within 1%, and the wire's differs by under 1%. The full mesh's density of states is within 3% of the converged one. The phonons' own mesh wasn't refined. At q = (0.5, 0, 0) and q = (0.5, 0, 0.5) in the reciprocal axes of the cell that is given, where a distortion would double the primitive cell, the phonons are merely interpolated, so an instability there could be missed.", "The remaining notes are on the crystal's structure and ground state.", "Learned potentials relaxed some other structures of this formula and put them higher, and DFT didn't calculate them, so one may still be lower."]}, "run_times": {"this_property": ["PBEsol single point, 2 runs (6 atoms): 6 s (75 k-points) and 15 s (700 k-points) on 4 vCPUs (Intel Xeon).", "PBEsol relaxation (6 atoms, 320 k-points, 7 steps): 21 s on 4 vCPUs (Intel Xeon).", "PBEsol+SOC DFPT electron–phonon coupling with its ground state, Boltzmann resistivity and Eliashberg equations (6 atoms, 144 k-points, 18-point q-mesh, 3,888-point fine k- and q-mesh): 29 min on 60 vCPUs (Intel Xeon).", "Together these used 29 vCPU-hours."]}}